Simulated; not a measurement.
{"formula": "CuSO4·5H2O", "space_group": "P-1", "property": "the gap and the moments in a hybrid functional", "method": {"name": "a hybrid functional, starting from the crystal as relaxed in r²SCAN+rVV10", "program": "dft", "settings": {"hybrid": "r2SCANh"}, "run_in": "r²SCANh", "as_run": ["The DFT code calculated the crystal as relaxed in r²SCAN+rVV10, with no atom moved and in its magnetic order, in r²SCANh, which has 10% exact exchange at every range, with the rest of exchange and correlation from r²SCAN."], "in_general": "Bands and any moments are made self-consistent in the hybrid from the ground state's magnetic order, with atoms held and without spin–orbit coupling. The less a crystal screens, the more exact exchange it needs. In our tests against 125 nonmagnetic solids' measured gaps, HSE06 was mostly nearer where PBE0 gave under 5 eV, which averaged 0.5 too wide. PBE0 was nearer above. Beyond 6.5 eV both fell short. The DFT code gives the levels and the moments, and our own scripts find the band edges among them."}, "notes": ["The DFT code calculated the crystal as relaxed in r²SCAN+rVV10, with no atom moved and in its magnetic order, in r²SCANh, which has 10% exact exchange at every range, with the rest of exchange and correlation from r²SCAN."], "structure": {"cell": {"a": 5.948, "b": 6.005, "c": 10.464, "alpha": 77.26, "beta": 82.44, "gamma": 72.66}, "sites": [["Cu", "1a", 0, 0, 0], ["Cu", "1g", 0, 0.5, 0.5], ["H", "2i", 0.0792, 0.1904, 0.7054], ["H", "2i", 0.1222, 0.3093, 0.0946], ["H", "2i", 0.16, 0.6358, 0.8835], ["H", "2i", 0.2237, 0.788, 0.5136], ["H", "2i", 0.24, 0.6039, 0.6489], ["H", "2i", 0.2988, 0.9026, 0.3063], ["H", "2i", 0.3293, 0.1703, 0.6247], ["H", "2i", 0.333, 0.0974, 0.3737], ["H", "2i", 0.3391, 0.1824, 0.8735], ["H", "2i", 0.4267, 0.8942, 0.8896], ["S", "2i", 0.3813, 0.5109, 0.216], ["O", "2i", 0.0165, 0.7329, 0.9242], ["O", "2i", 0.1356, 0.6929, 0.5789], ["O", "2i", 0.1572, 0.2052, 0.6173], ["O", "2i", 0.2106, 0.7491, 0.1874], ["O", "2i", 0.2909, 0.0345, 0.8967], ["O", "2i", 0.3388, 0.3949, 0.3531], ["O", "2i", 0.3662, 0.3617, 0.1237], ["O", "2i", 0.3699, 0.9248, 0.3797], ["O", "2i", 0.3747, 0.4585, 0.8008]], "relaxed_in": "r²SCAN+rVV10", "starting_structure": "a calculated one from the Materials Project"}, "values": {"band_gap_by_r²SCANh_in_eV": 3.42}, "notes_on_the_results": {"notes": ["Band gap (r²SCANh): 3.42 eV, indirect, from the zone-boundary point k = (0, 0.5, 0.5) to the zone-boundary point k = (0.5, 0, 0). Both edges belong to the minority spin. The least direct gap within one spin is 3.43 eV, at the zone-boundary point k = (0, 0.5, 0.5). r²SCAN+rVV10's own gap is 1.59 eV, and its least direct gap within one spin is 1.61 eV. Here k is in the reciprocal axes of the conventional cell.", "Moments in r²SCANh: Cu1 0.80 (0.77 before), Cu2 0.78 (0.74 before) μB, with a net moment of 1.00 μB per formula unit."]}, "run_times": {"this_calculation": ["r²SCANh single point with band energies (42 atoms, 24 k-points, bands at 5 k-points, spin-polarised): 52 s on 16 vCPUs (AMD EPYC)."]}}